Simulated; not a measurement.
{"formula": "AlAs", "space_group": "P6_3mc", "property": "self-trapping of a carrier as a small polaron", "of": {"carrier": "electron"}, "method": {"name": "r²SCAN supercell at one k-point, searched from several distortions in PBEsol, with the carrier's self-interaction avoided by taking its energy from an orbital of the distorted, neutral cell and its forces from a run with a twentieth of it", "program": "VASP 6.6.1, with our DFT code for the permittivities", "known_error": "In 34 cases in oxides and halides, of which only three were free holes, it agreed with measurement on whether a carrier traps itself."}, "notes": ["A starting distortion around a single atom was calculated for Al, and for no other element.", "The remaining notes are on the crystal's structure and ground state.", "The gap in r²SCAN is typically 20 to 30% too narrow, by our tests."], "structure": {"cell": {"a": 4.007, "c": 6.586}, "sites": [["Al", "2b", "1/3", "2/3", 0], ["As", "2b", "1/3", "2/3", 0.3744]], "relaxed_in": "r²SCAN", "starting_structure": "a calculated one from the Alexandria database"}, "values": {"trapping_energy_eV": 0.0}, "ground_state": {"method": "r²SCAN", "program": "our DFT code", "energy_above_hull_meV_per_atom": 6, "magnetic_order": "none"}, "notes_on_the_results": {"notes": ["The supercell has 48 atoms, and its images lie 10.4 Å apart. In that cell, at one mean-value k-point, away from Γ, VASP relaxed two starting distortions with PBEsol, in which none bound the electron, and then the likeliest of them with r²SCAN. In r²SCAN, at that k-point, the undistorted cell's lowest empty orbital is 50% on Al and 50% on As, counting only what lies within spheres about the atoms, which would miss much of it if it is s-like.", "No self-trapped electron was found. From the likeliest starting structure it spread too far to count as localised in both functionals, even when the forces that it exerts on the atoms were artificially increased. So the trapping energy is given as 0. A large polaron, wider than the cell, isn't ruled out.", "The remaining notes are on the crystal's structure and ground state.", "The crystal lies 6 meV per atom above another structure of this formula, a measured one (COD 1540257) in space group F-43m."]}, "run_times": {"this_property": ["Our DFT code, r²SCAN single point (4 atoms, 144 k-points): 5 s on 4 vCPUs (Intel Xeon).", "Our DFT code, r²SCAN DFPT Γ-point phonons, permittivity and Born charges with their ground state (4 atoms, 196 k-points, 600-point k-mesh for the density and further k-points of its own for the field's response): 38 s on 4 vCPUs (AMD EPYC)."]}}